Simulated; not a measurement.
{"property": "hyperfine couplings of a paramagnetic defect, as ESR and ENDOR would see them", "host": "wurtzite AlN", "formula": "AlN", "defect": "Sc on a site of Al next to a vacancy of Al", "symbol": "Sc_Al–v_Al", "charge": 0, "spin_S": "3/2", "method": "Every coupling is calculated by DFT, and not measured, in the plane-wave PAW program VASP 6.6.1 (a patched build), with the tensors as in Szász, Hornos, Marsman and Gali (Phys. Rev. B 88, 075202). Each is under its method's name: the screened hybrid HSE06; DD-PBE0, an unscreened hybrid with a share of 1/ε∞ = 0.236 of exact exchange (with ε∞ from r²SCAN in our DFT code); the meta-GGA r²SCAN; or the GGA PBEsol. With less exact exchange a trapped carrier tends to spread further. The cell has 160 sites, on r²SCAN's lattice from our DFT code, with the Γ point alone, a cutoff of 400 eV and the PAW files Al_GW, N and Sc_sv. The starting structure and the spin came from an earlier search over sites, shapes and spins, in r²SCAN and HSE06 in our DFT code. HSE06 relaxed it at that spin, aiming at forces under 0.05 eV/Å. Each method was then made self-consistent at that one structure and spin, from HSE06's orbitals. To show the one k-point's error, which is probably smaller in the hybrids, PBEsol was also run on a 2×2×2 Monkhorst–Pack mesh. The contact term includes VASP's perturbative term for the core's polarisation at N and Sc, which VASP finds with a GGA's potential in every method. It leaves out the frozen core's polarisation at Al. No zero-field splitting is given, since this method can't give one for spins on heavier atoms or on separate anions. The calculation is scalar-relativistic, with no spin–orbit coupling, and so has no g shift and no orbital term. It has no vibrations either. Nuclear spins, moments and abundances are from EasySpin's table, after Stone (IAEA INDC(NDS)-0658 and 0650).", "lab_check": "For nuclei other than transition-metal guests' own, the method passed its check against 73 measured couplings of 45 centres: HSE06's median error in a coupling's size was 7%, with 65 within 30%. DD-PBE0's was 7%, r²SCAN's 10% and PBEsol's 19%. HSE06's median error in 16 measured quadrupole couplings' sizes was 8%, and 58 of 71 centres had the point group of their source's model. Signs weren't checked, and many of the measured values were read from abstracts or from others' tables. Another 8 measured centres have no finished calculation.", "known_error": "In tests in HSE06 on a few centres, the largest coupling of the atom with the most spin changed by up to 7% in a cell twice as large (5 centres, in SiC, AlN, Si₃N₄ and HfO₂), by up to 3% with a higher cutoff and finer grids (9 centres), and by under 1% when relaxed further (10). In the first two of those tests, weaker couplings changed by up to 11% and 6%. All of those were at the Γ point. For five more centres in smaller cells of InGaZnO₄, In₂O₃ and ZnO, three of them at a mean-value point, the higher cutoff and finer grids changed none by over 4%. In narrower gaps the spin reaches further, and the errors are larger: for Se⁺ in Si, in PBEsol, 512 sites on a mesh changed the nearest Si's coupling by about 20%, and a weaker one by over a factor of two. Each PAW file was tested on a few small radicals or free ions, against all-electron X2C in PySCF in the same functional, with the coupling's operator by our own code. Each isotope below has VASP's error in a for the worst test with s-like spin, and for the worst with pure p or d spin, whose a comes from polarisation alone, where there was such a test. Those errors are percentages of the all-electron HSE06 value, and a positive one lies on the side away from zero. With p or d spin, much of r²SCAN's and PBEsol's difference from HSE06 in a is this error in the core's treatment, so b and the atoms' spins compare the functionals more fairly. The field gradients weren't tested in that way. Quadrupole couplings of B, Zn, Ga, Ge and In may be somewhat off. Searching 61 defects again, with three times the random moves, found a lower state at 7 of their 183 stable charges (4%).", "definitions": "Couplings are for H = S·A·I, with the state's whole spin S, and include the sign of the isotope's magnetic moment. The isotropic part a is the contact term. The axial part b is half of the dipolar principal value of largest size, so an axial tensor has a + 2b along its axis and a − b across it. At g = 2, 28.0 MHz splits a line by 1 mT. Vzz is the electric field gradient's principal value of largest size, and η is |Vxx − Vyy|/|Vzz|. In the methods other than HSE06, b and Vzz are from the principal values whose axes lie nearest to HSE06's. An atom's spin is the net spin, in electrons, of all the space that is nearer to it than to any other atom, so a vacancy's is shared among its neighbours. The parts by angular momentum are those within its PAW sphere, which misses much of a diffuse orbital and can take in some of a neighbour's. Places are in Å from the defect's middle. They and the axes are in the Cartesian frame of the primitive cell below. A small v is a vacancy.", "notes": ["Another state, with Sz = 1/2, was relaxed too, and in HSE06 lies 0.09 eV above this one. That one has opposed spins, and so is a mixture of spin states, whose own energies usually lie further apart.", "The quadrupole coupling of Al may be somewhat too small, through its PAW file."], "structure_in_HSE06": {"in_words": "One Sc lies on a 4-fold site of Al, with 4 N at 2.00 to 2.11 Å. A 4-fold site of Al is empty, 2.94 Å from the Sc.", "atoms_as_element_x_y_z_spin": ["Sc -0.77 -0.44 1.17 -0.01", "N 0.93 0.54 0.77 0.43", "N -2.49 0.54 0.68 0.00", "N -0.78 -2.44 0.68 0.00", "N -0.79 -0.45 3.28 0.01", "N 2.51 -0.57 -1.82 0.76", "N -0.99 -0.57 -1.76 0.72", "N 0.77 2.46 -1.82 0.76"]}, "spin_on_all_atoms_by_element": {"HSE06": {"Al": 0.02, "N": 2.99, "Sc": -0.01}, "DD-PBE0": {"Al": 0.02, "N": 2.99, "Sc": -0.01}, "r²SCAN": {"Al": 0.01, "N": 3.0, "Sc": 0.0}, "PBEsol": {"Al": 0.07, "N": 2.93, "Sc": 0.01}, "PBEsol on the mesh": {"Al": 0.07, "N": 2.92, "Sc": 0.01}}, "isotopes": {"⁴⁵Sc": {"I": "7/2", "γ/2π_MHz/T": 10.359, "Q_barn": -0.22, "natural_abundance_percent": 100.0, "tests_on_radicals": {"with pure d spin": {"all_electron_a_in_HSE06_MHz": -230, "VASP's_error_percent": {"HSE06": 3, "r²SCAN": -24, "PBEsol": 4}}, "with s-like spin": {"all_electron_a_in_HSE06_MHz": 1569, "VASP's_error_percent": {"HSE06": -4, "r²SCAN": 1, "PBEsol": -4}}, "VASP's_error_in_b_in_HSE06_percent": 13}}, "¹⁴N": {"I": "1", "γ/2π_MHz/T": 3.078, "Q_barn": 0.02044, "natural_abundance_percent": 99.632, "tests_on_radicals": {"with s-like spin": {"all_electron_a_in_HSE06_MHz": 127, "VASP's_error_percent": {"HSE06": 2, "r²SCAN": 13, "PBEsol": 5}}, "with pure p spin": {"all_electron_a_in_HSE06_MHz": 26.2, "VASP's_error_percent": {"HSE06": 6, "r²SCAN": 67, "PBEsol": 22}}, "VASP's_error_in_b_in_HSE06_percent": 3}}, "²⁷Al": {"I": "5/2", "γ/2π_MHz/T": 11.103, "Q_barn": 0.1466, "natural_abundance_percent": 100.0, "tests_on_radicals": {"with s-like spin": {"all_electron_a_in_HSE06_MHz": 640, "VASP's_error_percent": {"HSE06": -1, "r²SCAN": -5, "PBEsol": 0}}, "with pure p spin": {"all_electron_a_in_HSE06_MHz": -118, "VASP's_error_percent": {"HSE06": 4, "r²SCAN": 11, "PBEsol": -4}}, "VASP's_error_in_b_in_HSE06_percent": 0}}}, "about_the_shells": "No symmetry was imposed on the runs. The approximate point group has those of the crystal's operations that keep the nearby atoms within 0.07 Å (0.2 Å in a flexible network, if its bonds match), and the main spins and their couplings within 15%, in HSE06 or on a mesh if one was run. Spins and tensors are averaged over it, since the supercell and its k-point often have less symmetry than the defect. Where they split like nuclei by more than that, the group found is too low. A shell is the nuclei of one element that lie about as far from the defect's middle and whose principal values match within about 5% of the largest, by symmetry or by chance. Its values are their mean, and its place, neighbours and axis are those of one of them. Only the defect's own atoms, those with the most spin and the most strongly coupled are given, and none that lies nearly as close to the defect's image in the next cell. The values are for one frozen structure, whose spin can be gathered on fewer atoms than ESR finds. A real centre that hops or tunnels between like distortions shows their average, and one on another of the host's sites may differ.", "approximate_point_group": "Cs", "shells": [{"nucleus": "⁴⁵Sc", "count": 1, "role": "the defect's own", "place_Å": "-0.77 -0.44 1.17", "from_the_nearest_atom_with_the_most_spin_Å": 4.44, "neighbours": "4 N at 2.00 to 2.11 Å", "spin_on_each_atom": {"HSE06": -0.007, "DD-PBE0": -0.006, "r²SCAN": -0.004, "PBEsol": 0.005, "PBEsol on the mesh": 0.005}, "spin_in_its_sphere_in_HSE06": {"s": -0.001, "d": -0.006}, "isotropic_a_MHz": {"HSE06": -3.81, "DD-PBE0": -3.79, "r²SCAN": -4.27, "PBEsol": -3.83, "PBEsol on the mesh": -3.65}, "core's_part_of_a_in_HSE06_MHz": 0.36, "axial_b_MHz": {"HSE06": 0.96, "DD-PBE0": 0.97, "r²SCAN": 1.18, "PBEsol": 1.5, "PBEsol on the mesh": 1.5}, "principal_values_in_HSE06_MHz": [-4.83, -4.7, -1.89], "axis_of_b_in_HSE06": "0.80 0.46 0.38", "quadrupole_coupling_eQVzz/h_MHz": {"HSE06": -18.8, "DD-PBE0": -18.9, "r²SCAN": -18.6, "PBEsol": -17.9, "PBEsol on the mesh": -18.0}, "η_in_HSE06": 0.43}, {"nucleus": "¹⁴N", "count": 2, "role": "the one with the most spin in HSE06", "place_Å": "2.51 -0.57 -1.82", "neighbours": "3 Al at 1.87 to 1.89 Å", "spin_on_each_atom": {"HSE06": 0.76, "DD-PBE0": 0.758, "r²SCAN": 0.737, "PBEsol": 0.665, "PBEsol on the mesh": 0.667}, "spin_in_its_sphere_in_HSE06": {"s": 0.02, "p": 0.483}, "isotropic_a_MHz": {"HSE06": 10.3, "DD-PBE0": 10.1, "r²SCAN": 16.8, "PBEsol": 7.44, "PBEsol on the mesh": 7.5}, "core's_part_of_a_in_HSE06_MHz": -11.5, "axial_b_MHz": {"HSE06": 11.5, "DD-PBE0": 11.5, "r²SCAN": 11.3, "PBEsol": 9.84, "PBEsol on the mesh": 9.89}, "principal_values_in_HSE06_MHz": [33.4, -1.26, -1.19], "axis_of_b_in_HSE06": "0.81 -0.47 -0.36", "quadrupole_coupling_eQVzz/h_MHz": {"HSE06": 5.03, "DD-PBE0": 5.02, "r²SCAN": 4.86, "PBEsol": 4.23, "PBEsol on the mesh": 4.26}, "η_in_HSE06": 0.03}, {"nucleus": "¹⁴N", "count": 1, "place_Å": "-0.99 -0.57 -1.76", "from_the_nearest_atom_with_the_most_spin_Å": 3.5, "neighbours": "3 Al at 1.88 to 1.91 Å", "spin_on_each_atom": {"HSE06": 0.725, "DD-PBE0": 0.722, "r²SCAN": 0.697, "PBEsol": 0.625, "PBEsol on the mesh": 0.633}, "spin_in_its_sphere_in_HSE06": {"s": 0.02, "p": 0.464}, "isotropic_a_MHz": {"HSE06": 10.2, "DD-PBE0": 9.96, "r²SCAN": 16.3, "PBEsol": 7.23, "PBEsol on the mesh": 7.37}, "core's_part_of_a_in_HSE06_MHz": -11.1, "axial_b_MHz": {"HSE06": 11.0, "DD-PBE0": 11.0, "r²SCAN": 10.8, "PBEsol": 9.23, "PBEsol on the mesh": 9.38}, "principal_values_in_HSE06_MHz": [32.2, -0.92, -0.84], "axis_of_b_in_HSE06": "0.82 0.47 0.33", "quadrupole_coupling_eQVzz/h_MHz": {"HSE06": 4.65, "DD-PBE0": 4.65, "r²SCAN": 4.44, "PBEsol": 3.79, "PBEsol on the mesh": 3.89}, "η_in_HSE06": 0.08}, {"nucleus": "¹⁴N", "count": 1, "place_Å": "0.93 0.54 0.77", "from_the_nearest_atom_with_the_most_spin_Å": 3.23, "neighbours": "2 Al at 1.83 Å and 1 Sc at 2.00 Å", "spin_on_each_atom": {"HSE06": 0.429, "DD-PBE0": 0.431, "r²SCAN": 0.447, "PBEsol": 0.465, "PBEsol on the mesh": 0.463}, "spin_in_its_sphere_in_HSE06": {"s": 0.016, "p": 0.286}, "isotropic_a_MHz": {"HSE06": 10.3, "DD-PBE0": 10.1, "r²SCAN": 13.7, "PBEsol": 7.96, "PBEsol on the mesh": 7.99}, "core's_part_of_a_in_HSE06_MHz": -6.78, "axial_b_MHz": {"HSE06": 6.48, "DD-PBE0": 6.5, "r²SCAN": 6.73, "PBEsol": 6.52, "PBEsol on the mesh": 6.46}, "principal_values_in_HSE06_MHz": [23.3, 3.88, 3.79], "axis_of_b_in_HSE06": "-0.06 -0.03 1.00", "quadrupole_coupling_eQVzz/h_MHz": {"HSE06": 3.4, "DD-PBE0": 3.41, "r²SCAN": 3.47, "PBEsol": 3.52, "PBEsol on the mesh": 3.48}, "η_in_HSE06": 0.47}, {"nucleus": "²⁷Al", "count": 2, "place_Å": "2.37 3.15 -1.14", "from_the_nearest_atom_with_the_most_spin_Å": 1.87, "neighbours": "4 N at 1.87 to 1.89 Å", "spin_on_each_atom": {"HSE06": -0.001, "DD-PBE0": -0.001, "r²SCAN": -0.003, "PBEsol": 0.001, "PBEsol on the mesh": 0.002}, "spin_in_its_sphere_in_HSE06": {"s": -0.003, "p": -0.005, "d": 0.004}, "isotropic_a_MHz": {"HSE06": -9.07, "DD-PBE0": -9.01, "r²SCAN": -9.18, "PBEsol": -7.72, "PBEsol on the mesh": -7.23}, "axial_b_MHz": {"HSE06": 0.35, "DD-PBE0": 0.35, "r²SCAN": 0.28, "PBEsol": 0.34, "PBEsol on the mesh": 0.33}, "principal_values_in_HSE06_MHz": [-9.49, -9.35, -8.37], "axis_of_b_in_HSE06": "0.86 0.28 0.43", "quadrupole_coupling_eQVzz/h_MHz": {"HSE06": 2.67, "DD-PBE0": 2.67, "r²SCAN": 2.57, "PBEsol": 2.71, "PBEsol on the mesh": 2.66}, "η_in_HSE06": 0.96}, {"nucleus": "²⁷Al", "count": 2, "place_Å": "2.31 -2.30 -1.15", "from_the_nearest_atom_with_the_most_spin_Å": 1.87, "neighbours": "4 N at 1.87 to 1.89 Å", "spin_on_each_atom": {"HSE06": -0.001, "DD-PBE0": 0.0, "r²SCAN": -0.002, "PBEsol": 0.002, "PBEsol on the mesh": 0.002}, "spin_in_its_sphere_in_HSE06": {"s": -0.003, "p": -0.004, "d": 0.004}, "isotropic_a_MHz": {"HSE06": -8.78, "DD-PBE0": -8.71, "r²SCAN": -8.94, "PBEsol": -7.39, "PBEsol on the mesh": -7.22}, "axial_b_MHz": {"HSE06": 0.38, "DD-PBE0": 0.38, "r²SCAN": 0.31, "PBEsol": 0.35, "PBEsol on the mesh": 0.35}, "principal_values_in_HSE06_MHz": [-9.21, -9.1, -8.03], "axis_of_b_in_HSE06": "0.26 0.86 -0.43", "quadrupole_coupling_eQVzz/h_MHz": {"HSE06": -2.54, "DD-PBE0": -2.54, "r²SCAN": -2.56, "PBEsol": -2.8, "PBEsol on the mesh": -2.71}, "η_in_HSE06": 0.84}, {"nucleus": "²⁷Al", "count": 2, "place_Å": "-0.79 -2.36 -1.18", "from_the_nearest_atom_with_the_most_spin_Å": 3.8, "neighbours": "4 N at 1.86 to 1.89 Å", "spin_on_each_atom": {"HSE06": -0.001, "DD-PBE0": -0.001, "r²SCAN": -0.002, "PBEsol": 0.002, "PBEsol on the mesh": 0.002}, "spin_in_its_sphere_in_HSE06": {"s": -0.003, "p": -0.004, "d": 0.004}, "isotropic_a_MHz": {"HSE06": -7.99, "DD-PBE0": -7.92, "r²SCAN": -8.02, "PBEsol": -6.7, "PBEsol on the mesh": -6.22}, "axial_b_MHz": {"HSE06": 0.43, "DD-PBE0": 0.43, "r²SCAN": 0.37, "PBEsol": 0.39, "PBEsol on the mesh": 0.38}, "principal_values_in_HSE06_MHz": [-8.49, -8.35, -7.12], "axis_of_b_in_HSE06": "-0.17 0.93 -0.34", "quadrupole_coupling_eQVzz/h_MHz": {"HSE06": -3.12, "DD-PBE0": -3.12, "r²SCAN": -3.01, "PBEsol": -3.13, "PBEsol on the mesh": -3.07}, "η_in_HSE06": 0.8}, {"nucleus": "²⁷Al", "count": 2, "place_Å": "2.31 -0.45 -3.69", "from_the_nearest_atom_with_the_most_spin_Å": 1.89, "neighbours": "4 N at 1.88 to 1.89 Å", "spin_on_each_atom": {"HSE06": 0.004, "DD-PBE0": 0.004, "r²SCAN": 0.002, "PBEsol": 0.006, "PBEsol on the mesh": 0.005}, "spin_in_its_sphere_in_HSE06": {"s": -0.003, "p": -0.003, "d": 0.005}, "isotropic_a_MHz": {"HSE06": -7.6, "DD-PBE0": -7.54, "r²SCAN": -7.77, "PBEsol": -6.42, "PBEsol on the mesh": -6.5}, "axial_b_MHz": {"HSE06": 0.49, "DD-PBE0": 0.49, "r²SCAN": 0.42, "PBEsol": 0.43, "PBEsol on the mesh": 0.44}, "principal_values_in_HSE06_MHz": [-8.19, -7.98, -6.62], "axis_of_b_in_HSE06": "0.38 -0.22 0.90", "quadrupole_coupling_eQVzz/h_MHz": {"HSE06": 3.22, "DD-PBE0": 3.22, "r²SCAN": 3.01, "PBEsol": 2.88, "PBEsol on the mesh": 2.84}, "η_in_HSE06": 0.55}], "agreement_between_methods": {"about": "Each is against HSE06. The overlap is 1 − Σ|s − s′|/Σ(|s| + |s′|) over all atoms, and is 1 where their spins are the same. The counts and the mean are over the shells above that have a principal value of 5 MHz or more in HSE06, and the mean is of the changes' sizes, in the principal value whose axis lies nearest to that of HSE06's largest. DD-PBE0 has nearly HSE06's share of exact exchange in this host, so their agreement is little test.", "DD-PBE0": {"overlap_of_the_atoms'_spins": 1.0, "shells_with_the_same_sign_of_a": "7 of 7", "same_strongest_shell": true, "mean_change_in_the_largest_principal_value_percent": 1}, "r²SCAN": {"overlap_of_the_atoms'_spins": 0.97, "shells_with_the_same_sign_of_a": "7 of 7", "same_strongest_shell": true, "mean_change_in_the_largest_principal_value_percent": 8}, "PBEsol": {"overlap_of_the_atoms'_spins": 0.9, "shells_with_the_same_sign_of_a": "7 of 7", "same_strongest_shell": true, "mean_change_in_the_largest_principal_value_percent": 15}}, "host_crystal": {"space_group": "P6_3mc", "primitive_cell_Å": ["3.1071 0.0000 0.0000", "-1.5536 2.6908 0.0000", "0.0000 0.0000 4.9789"], "supercell_matrix": [[-4, 0, 0], [1, -2, 2], [2, 5, 0]], "nearest_image_Å": 12.4}, "run_times": ["a rough start in PBEsol or PBEsol+U, an HSE06 relaxation, and the couplings in HSE06 and then in the three other methods, and in PBEsol on a mesh, in VASP (159 atoms): 5,256 s on 16 vCPUs (AMD EPYC).", "a rough start in PBEsol or PBEsol+U and an HSE06 relaxation of the other state, in VASP (159 atoms): 1,474 s on 16 vCPUs (AMD EPYC)."]}